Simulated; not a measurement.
{"formula": "Mg3MoN4", "space_group": "Pmn2_1", "property": "electric field gradients and quadrupole couplings", "method": {"name": "r²SCAN", "program": "dft", "known_error": "In our tests on 74 crystals, 83 quadrupole couplings of various elements lay typically 10% from the measured ones, and within 25% four times in five, though small ones can be far off."}, "notes": ["The gradients are for atoms at rest. Vzz is the tensor's principal value of largest size. A coupling is the size of eQVzz/h, for the isotope's tabulated quadrupole moment Q (Stone, IAEA, INDC(NDS)-0833, 2021). A site's number counts its element's sites in the structure's order.", "The remaining notes are on the crystal's structure and ground state.", "The gap in r²SCAN is typically 20 to 30% too narrow, by our tests."], "caution": "Some of these results are doubtful; see the notes after them.", "values": {"sites": {"Mg1": {"Vzz_1e21_V_per_m2": -0.69, "asymmetry": 0.77, "isotope": "25Mg", "quadrupole_coupling_size_MHz": 3.31, "highest_NQR_line_MHz": 0.909}, "Mg2": {"Vzz_1e21_V_per_m2": 0.6, "asymmetry": 0.86, "isotope": "25Mg", "quadrupole_coupling_size_MHz": 2.88, "highest_NQR_line_MHz": 0.779}, "Mo": {"Vzz_1e21_V_per_m2": 4.07, "asymmetry": 0.23, "isotope": "95Mo", "quadrupole_coupling_size_MHz": 2.16, "highest_NQR_line_MHz": 0.642}, "N1": {"Vzz_1e21_V_per_m2": 0.4, "asymmetry": 0.91, "Vzz_axis": "at 85° to its shortest bond (to Mo)", "isotope": "14N", "quadrupole_coupling_size_MHz": 0.198, "highest_NQR_line_MHz": 0.194}, "N2": {"Vzz_1e21_V_per_m2": -0.31, "asymmetry": 0.67, "Vzz_axis": "along a", "isotope": "14N", "quadrupole_coupling_size_MHz": 0.155, "highest_NQR_line_MHz": 0.143}, "N3": {"Vzz_1e21_V_per_m2": 0.29, "asymmetry": 0.96, "Vzz_axis": "at 51° to its shortest bond (to Mo)", "isotope": "14N", "quadrupole_coupling_size_MHz": 0.142, "highest_NQR_line_MHz": 0.141}}}, "structure": {"cell": {"a": 6.727, "b": 5.816, "c": 5.227}, "sites": [["Mg", "2a", 0, 0.1612, 0], ["Mg", "4b", 0.2476, 0.3309, 0.4993], ["Mo", "2a", 0, 0.8293, 0.4905], ["N", "2a", 0, 0.1351, 0.5967], ["N", "2a", 0, 0.8266, 0.1379], ["N", "4b", 0.2306, 0.6774, 0.5974]], "relaxed_in": "r²SCAN", "starting_structure": "a calculated one from the Materials Project"}, "ground_state": {"method": "r²SCAN", "program": "dft", "energy_above_hull_meV_per_atom": 0, "magnetic_order": "none"}, "notes_on_the_results": {"notes": ["By Löwdin's projections, N1's p orbital along the axis of Vzz holds 1.56 electrons, and the two across it 1.53 each on average; N2's p orbital along the axis of Vzz holds 1.57 electrons, and the two across it 1.51 each on average; N3's p orbital along the axis of Vzz holds 1.53 electrons, and the two across it 1.55 each on average. These counts move charge from anions to cations, so they compare only between sites with like neighbours, and to about 0.03 electron. So small an imbalance says little about the gradient.", "Where the asymmetry is near 1, Vzz's sign and axis say little.", "The remaining notes are on the crystal's structure and ground state.", "Learned potentials relaxed some other structures of this formula and put them higher, and DFT didn't calculate them, so one may still be lower."]}, "run_times": {"this_property": ["r²SCAN single point with electric field gradients (16 atoms, 200 k-points): 15 s on 4 vCPUs (AMD EPYC).", "r²SCAN single point (16 atoms, 200 k-points): 42 s on 4 vCPUs (Intel Xeon).", "Together these used 3.8 vCPU-minutes."]}}